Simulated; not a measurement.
{"formula": "Sr3Mg9Zn2", "space_group": "Immm", "property": "optical response and colour of a metal", "method": {"name": "r²SCAN", "program": "dft", "known_error": "In our tests on 21 metals, its reflectance near 633 nm missed the measured one by 4 percentage points in the median, but by 19 to 28 in copper, TiN and AuAl₂, and in an earlier test by 38 in VN."}, "notes": ["The spectrum is that of independent particles, without local fields or spin–orbit coupling. The free electrons' damping isn't calculated, but taken as 0.1 eV. The transitions between bands are smeared by 0.1 eV, and their lifetimes, which would smooth peaks and dips, are left out.", "A reflectance is a flat surface's at normal incidence, and the colour is that of its mirror reflection in daylight. They and ε are means over polarisations. The film is free-standing and has that mean ε, and the sunlight is AM1.5G. The sphere is far smaller than the wavelength, and a value for a range is a mean over photon energy.", "The lowest plasmon is taken as the first energy at which ε₁ rises through zero with an ε₂ under 2, or under 5 if that zero is sharp. The strongest peak of energy loss can lie far higher. Over 8 eV ε₁ often grazes zero, so the plasmon can be many eV wide, and another zero could have counted. Its energy hasn't been tested against measurement."], "structure": {"cell": {"a": 4.884, "b": 11.095, "c": 14.249}, "sites": [["Sr", "2a", 0, 0, 0], ["Sr", "4i", 0, 0, 0.3163], ["Mg", "2d", 0.5, 0, 0.5], ["Mg", "8l", 0, 0.2796, 0.1102], ["Mg", "8l", 0, 0.3508, 0.3253], ["Zn", "4h", 0, 0.2186, 0.5]], "relaxed_in": "r²SCAN", "starting_structure": "a calculated one from the Alexandria database"}, "values": {"unscreened_plasma_energy_of_free_electrons_eV": 4.13, "least_unscreened_plasma_energy_over_polarisations_eV": 3.63, "polarisation_of_plasmon_and_onset": "along a", "lowest_plasmon_eV": 9.89, "interband_onset_eV": null, "reflectance_percent": {"450 nm": 68, "550 nm": 72, "633 nm": 74, "650 nm": 75}, "permittivity_at_633_nm": {"ε1": -15, "ε2": 12}, "interband_ε2": {"0.5 eV": 97, "0.75 eV": 67, "1 eV": 40, "1.25 eV": 23, "1.5 eV": 20, "2 eV": 11, "3 eV": 5.3, "5 eV": 1.9}, "plasmonic_quality_−ε1/ε2_at_633_nm": 1.2, "colour_CIELAB": {"L*": 88, "a*": 0, "b*": 3, "C*": 3}, "sunlight_absorbed_by_an_opaque_piece_percent": 25, "daylight_through_a_10_nm_film_percent": 34, "width_of_hyperbolic_range_eV": 0.0, "absorption_of_a_small_sphere_in_water_um2_per_um3": {"400 to 700 nm": 22, "700 to 1350 nm": 3.8}, "mean_interband_ε2_from_800_to_2500_nm": 46}, "ground_state": {"method": "r²SCAN", "program": "dft", "energy_above_hull_meV_per_atom": 83, "magnetic_order": "none"}, "notes_on_the_results": {"notes": ["The free electrons' plasma energy is 4.13 eV (4.5 along a, 3.6 along b and 4.2 along c). The plasmon is given for light polarised along a, where the crystal conducts best. With the transitions between bands, the lowest plasmon lies at 9.89 eV, where that polarisation's ε₁ rises through zero and ε₂, with the free electrons' part, is 0.17.", "For light polarised along a, the ε₂ of the transitions between bands is already over 1 at 0.3 eV, the lowest energy that is looked at, so no onset is given. A clear window, in which it stays under 1 just above the plasmon, is looked for only where the plasmon lies under 5 eV.", "At 633 nm, depending on the polarisation, it reflects 77% along a, 71% along b and 76% along c, a contrast of 6 points.", "The absorption of a small sphere of it in water has no strong, clear peak between 0.5 and 5 eV, but rises to 237 μm² per μm³ by 5 eV. The sphere's plasmon needs ε₁ near −3.5 and a small ε₂."]}, "run_times": {"this_property": ["r²SCAN single point with independent-particle optics (14 atoms, 160 k-points, 80-point k-mesh for the optics, 196 bands, k·p interpolation between the k-points): 81 s on 4 vCPUs (AMD EPYC)."]}}